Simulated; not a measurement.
{"formula": "Zn2SnO4", "space_group": "Imma", "property": "vacancy", "of": {"defect": "O vacancy", "site": ["O", "8h", 0, 0.0168, 0.2348], "charge": 0}, "method": {"name": "r²SCAN supercell, relaxed in a fixed cell", "program": "dft", "known_error": "In 25 pure metals the vacancy's energy was 0.3 eV from the measured one on average and up to 1.1 eV off, and O's in twelve oxides 0.8 eV and up to 1.9; no alloy or metallic compound was checked, and of magnetic compounds only two oxides, whose O vacancies were 0.3 and 0.9 eV too high."}, "notes": ["It is in a supercell of 84 atoms that repeats every 10.5 Å.", "In the compound the chemical potential of O is at most its element's, and wherever it is lower, the vacancy costs less by as much.", "Only the neutral defect was calculated, though in a crystal with a gap a charged one may cost less.", "An element's sites are numbered in the order in which the structure lists them.", "The values leave out spin–orbit coupling.", "The remaining notes are on the crystal's structure and ground state.", "The gap of an oxide of Zn, Cd, In or tetravalent Sn in r²SCAN is often half the real one."], "caution": "The crystal's structure or ground state is in some doubt; see the notes after the results.", "values": {"formation_energy_with_its_atom_put_in_its_element_eV": 4.19, "the_same_with_no_atom_moved_eV": 4.6, "element_as": "O₂ molecules", "change_of_net_moment_muB": 0.0}, "structure": {"cell": {"a": 5.996, "b": 6.236, "c": 8.672}, "sites": [["Zn", "4c", 0.25, 0.25, 0.25], ["Zn", "4e", 0, 0.25, 0.641], ["Sn", "4a", 0, 0, 0], ["O", "8h", 0, 0.0168, 0.2348], ["O", "8i", 0.2332, 0.25, 0.0008]], "relaxed_in": "r²SCAN", "starting_structure": "a calculated one from the Materials Project"}, "ground_state": {"method": "r²SCAN", "program": "dft", "energy_above_hull_meV_per_atom": 19, "magnetic_order": "none"}, "notes_on_the_results": {"notes": ["Of the sites that DFT relaxed, the cheapest is O1.", "Relaxing moves the nearest atoms: 3 Zn by 0.15 Å outwards on average; 1 Sn by 0.29 Å inwards.", "The crystal's gap in r²SCAN is 1.58 eV, and the vacancy leaves 2.0 electrons in it, about 0.8 eV above the valence band.", "A learned potential (PET-OMat) gave DFT its first guesses, and found no other low minimum by pushing the atoms around this vacancy. Also relaxed: O2, 0.35 eV higher (its largest move is Zn's 0.27 Å and its highest filled level lies about 0.7 eV above the valence band).", "The remaining notes are on the crystal's structure and ground state.", "Learned potentials relaxed some other structures of this formula and put them higher, and DFT didn't calculate them, so one may still be lower."]}, "run_times": {"this_property": ["The learned potential PET-OMat, relaxations of a supercell with a vacancy (83 atoms, 2 defect positions): 57 s on 16 vCPUs (AMD EPYC).", "r²SCAN relaxation in a fixed cell, 3 runs (6 k-points): from 35 s (84 atoms, 5 steps) to 47 s (83 atoms, 6 steps) on 16 vCPUs (AMD EPYC), summing to 2.1 min.", "r²SCAN single point, 7 runs (83 atoms): from 18 s (6 k-points) to 66 s (3×3×3 k-mesh) on 16 vCPUs (AMD EPYC), summing to 4.5 min.", "r²SCAN single point, 2 runs (14 atoms): 4 s (36 k-points) and 8 s (162 k-points) on 4 vCPUs (AMD EPYC 9R45).", "Together these used 2.0 vCPU-hours.", "Its runs, timed or not, include those on the perfect crystal, but not any shared ones behind its element's energy."]}}